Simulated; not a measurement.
{"formula": "YbVO4", "space_group": "I4_1/amd", "property": "a calculation that gave no result", "of": "the optical frequencies, with the atoms that move in each", "method": {"name": "lattice dynamics at Γ, starting from the crystal as relaxed in HSE06", "program": "our DFT code", "in_general": "The harmonic frequencies at the zone centre of the primitive cell are calculated in the ground state's own method and magnetic order, for a metal or an insulator. They leave out the longitudinal shift, anharmonicity and the rest of the zone, so they can't show that a crystal is stable. Against 15 or more crystals' measurements, r²SCAN's and HSE06's highest frequency was typically 2 or 3% off, more if soft. Our DFT code gives the force constants, or VASP the forces on displaced atoms, from which our own scripts take them. The scripts impose the crystal's symmetry and the acoustic sum rule, and find the modes."}, "notes": ["Its times may leave out other runs that it had begun."], "structure": {"origin_choice": 2, "cell": {"a": 7.053, "c": 6.224}, "sites": [["Yb", "4a", 0, 0.75, 0.125], ["V", "4b", 0, 0.25, 0.375], ["O", "16h", 0, 0.0651, 0.2013]], "relaxed_in": "HSE06", "starting_structure": "a calculated one from the Materials Project"}, "notes_on_the_results": {"notes": ["The electrons, or their response, did not reach self-consistency."]}, "run_times": {"this_calculation": ["Our DFT code, HSE06 DFPT Γ-point phonons with their ground state, stopped by an error, 2 runs (24 atoms, 16 k-points, spin-polarised): 18 to 38 min each on 32 vCPUs."]}}